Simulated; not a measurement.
{"fragment": "Ta(N(CH3)2)(NH2)", "formula": "TaC2H8N2", "face": "ε-TaN(10-11)", "about": "Part of a network of reactions for the thermal atomic layer deposition of TaN on itself. The slab was cut from the crystal at rev-vdW-DF2's lattice (a = 5.210, c = 2.913 Å), and is 9.2 Å thick, with its lowest 58% of atoms held and N outermost. In rev-vdW-DF2 it had the lowest surface energy of 12 endings with the film's own formula, of 4 low-index faces that aren't polar, each in its smallest cell. In rev-vdW-DF2's tests of this slab with Cl, CO and an adatom, a finer k-mesh than the energies' moved an energy of adsorption by up to 0.02 eV (0.7%), a wider cell (where the site was the same) by 0.006 eV (0.3%), and more held layers by 0.03 eV (1.1%), where the percentages are of those energies' mean size. Vibrations are taken on a rigid slab, so by the reduced mass the stretch of a bond to one of its N, other than H's, can be a quarter or more too low. The film is taken to be this form of the crystal, though it may grow in another, or be amorphous.", "method": "Plane-wave PAW DFT. rev-vdW-DF2 made the structures and vibrations, from starts that learned potentials proposed, and r²SCAN+rVV10, optB88-vdW and RPBE are single points on those structures. optB88-vdW is close kin to rev-vdW-DF2, so their agreement shows little, and RPBE has no dispersion, so it binds large fragments too weakly. A star marks what is adsorbed. Each fragment is alone in its cell on a clean face, where a film that grows is crowded and rough. Energies are electronic, with no zero-point energy unless they say so. The slab is Ta48N48, with its lowest 56 atoms held, in a cell of 1.12 nm² by 27.5 Å, with a dipole correction. Its k-mesh is 2×2 shifted for structures and 3×3 shifted for energies, which are extrapolated from a Gaussian smearing of 0.2 eV. Each energy had a search for lower electronic states. rev-vdW-DF2's also tested for a magnet, and the other methods have spin only where it found one. Free molecules and solids were relaxed in rev-vdW-DF2 too, in cells and meshes of their own, and each method has one cutoff for them and the slab. Atoms count as bonded within 1.22 times the sum of their covalent radii plus 0.1 Å, and hollows of different stacking aren't told apart. Wavenumbers are with the slab held still, so by the reduced mass the stretch of a bond to one of its atoms is too low, by up to about half where that atom is much the lighter.", "search": "The learned potential PET-MAD relaxed 112 starts, which were made by docking it at random sites. It then tried 96 changes to the lowest. Another learned potential relaxed 144 more starts. DFT relaxed 5 of the proposed structures.", "known_errors": ["Against 9 binding energies of H, O and small molecules on Ru, Rh and Ir, derived from measurements, the mean absolute error was 0.33 eV (29% of the mean size) in rev-vdW-DF2, 0.49 (43%) in r²SCAN+rVV10, 0.33 (29%) in optB88-vdW and 0.29 (25%) in RPBE. In rev-vdW-DF2, all of them were too strong. RPBE's error is mostly that of NH₃ and two alkanes, which it binds too weakly or not at all. In rev-vdW-DF2, 7 differences between them of over 0.2 eV (0.61 on average) were 25% off, and 100% had the right sign. So rev-vdW-DF2 missed our pass mark (0.2 eV and 25%, with differences under 50% off and 85% right in sign). Trends between faces are barely tested. No measured case had a halogen, a precursor or a large ligand, or was on Mo or a compound.", "In all 26 whole reactions that were checked against tabulated enthalpies (of metal halides, carbonyls and RuO₄), all four methods put the way from the gaseous precursor to the film too far uphill, by a mean 1.6 to 1.9 eV a molecule (47% to 57% of the mean size). Their spread doesn't show this error, and how it's shared among the steps is unknown.", "A random 75 early fragments were searched again, about three times as hard and from another seed. In rev-vdW-DF2 that found a state over 0.1 eV lower (3% of a mean formation energy) in 6 of them, by at most 0.8 eV. The larger ones among them had had about 50 to 65 starts on PET-MAD, where later ones have 112."], "formation_energy_eV": {"reaction": "Ta(solid) + 2 CH4(g) + 2 NH3(g) → Ta(N(CH3)2)(NH2)* + 3 H2(g)", "rev-vdW-DF2": -0.67, "r²SCAN+rVV10": -0.57, "optB88-vdW": -0.9, "RPBE": 1.02, "range": "1.92 eV, 243% of their mean size (0.33 eV without RPBE)", "signs": "differ, but only by RPBE's"}, "in_rev-vdW-DF2": {"bonded": "Ta to 1 N and 4 Ta; N to 1 Ta (×2)", "bonds_to_the_slab_Å": {"Ta1–N(s)": [2.31], "Ta1–Ta(s)": [2.74, 2.83, 2.98, 3.02], "N6–Ta(s)": [2.2], "N11–Ta(s)": [2.19]}, "own_bonds_Å": {"Ta1–N6": 2.16, "C2–N6": 1.48, "Ta1–C7": 2.59, "N6–C7": 1.47, "Ta1–H8": 2.15, "C7–H8": 1.15, "Ta1–N11": 2.19}, "bader_charge_e": -0.22, "bader_charges_e": {"Ta1": 0.92, "C2": 0.3, "N6": -1.18, "C7": 0.26, "N11": -1.28}, "work_function_eV": {"clean": 4.28, "with_it": 3.21}, "d_band_centre_of_the_bonded_atoms_when_clean_eV": 0.9, "largest_move_of_a_slab_atom_Å": 0.24, "wavenumbers_cm-1": "75 90 106 134 149 171 193 202 224 278 299 363 419 467 505 599 669 745 870 1006 1074 1100 1119 1170 1313 1390 1420 1427 1442 1484 1515 2479 2890 2946 2949 3019 3051 3319 3424", "poses_and_their_eV_above_it_on_the_structures_mesh": [["Ta to 1 N and 4 Ta; N to 1 Ta (×2)", 0.0], ["Ta to 1 N and 4 Ta; N to 1 Ta (×2)", 0.02], ["Ta to 2 N and 4 Ta; N to 1 Ta", 0.04], ["Ta to 2 N and 4 Ta; N to 1 Ta", 0.08]], "structure_Å": "Ta1 0.00 0.00 1.13; C2 0.87 2.60 2.69; H3 0.58 3.60 3.04; H4 0.94 1.93 3.57; H5 1.86 2.67 2.21; N6 -0.11 2.08 1.71; C7 -1.40 1.80 2.35; H8 -1.70 0.69 2.26; H9 -1.37 2.00 3.44; H10 -2.25 2.31 1.88; N11 -0.59 -2.06 1.59; H12 0.02 -2.58 2.22; H13 -1.56 -2.27 1.83; Ta(s) 1.27 0.12 -1.29; Ta(s) -2.09 0.07 -0.78; Ta(s) -0.01 2.59 -0.43; Ta(s) -0.08 -2.49 -0.50; N(s) 1.58 -1.38 0.17"}, "run_times": ["a search for a fragment's poses with the learned potential PET-MAD (109 atoms): 895 s on 16 vCPUs (AMD EPYC).", "relaxations with a learned potential, and not DFT (109 atoms): 18 s on one shared H100.", "rev-vdW-DF2 relaxation of a slab, 6 runs (96 to 109 atoms): 72 to 1,398 s each on 16 vCPUs (AMD EPYC, Intel Xeon).", "rev-vdW-DF2 single point on a slab, with a search for lower electronic states, 3 runs (96 to 109 atoms): 88 to 1,019 s each on 16 vCPUs (AMD EPYC, Intel Xeon).", "r²SCAN+rVV10 single point on a slab, with a search for lower electronic states, 2 runs (96 to 109 atoms): 280 to 329 s each on 16 vCPUs (AMD EPYC).", "optB88-vdW single point on a slab, with a search for lower electronic states, 2 runs (96 to 109 atoms): 110 to 127 s each on 16 vCPUs (AMD EPYC, Intel Xeon).", "RPBE single point on a slab, with a search for lower electronic states, 2 runs (96 to 109 atoms): 103 to 174 s each on 16 vCPUs (Intel Xeon).", "rev-vdW-DF2 force constants of an adsorbate by finite differences in the DFT code, 3 runs (109 atoms): 651 to 1,952 s each on 16 vCPUs (AMD EPYC, Intel Xeon)."]}